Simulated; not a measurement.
{"formula": "CaBiO(PO4)", "space_group": "P-1", "property": "refractive index and optical absorption", "method": {"name": "r²SCAN by independent particles, moved to HSE06's gap, without excitons, local fields, phonons or spin–orbit coupling", "program": "dft", "known_error": "In our tests on 54 crystals with direct gaps over 1.2 eV, it missed the refractive index measured below the gap by 3% on average, while Abbe numbers were about a quarter too high, and absorption near the edge was often only half the measured."}, "notes": ["If p, d or f levels of Bi form a band edge, spin–orbit coupling mixes them, which can brighten a weak or forbidden transition, though not one that parity forbids, and can shrink the spread between polarisations.", "The onsets share the error of HSE06's gap. In our tests on 56 compounds of Tl, Pb or Bi, HSE06 without spin–orbit coupling missed the measured gap by 0.5 eV on average, and was usually too wide.", "Coordinates of k are in the reciprocal axes of the conventional cell.", "The remaining notes are on the crystal's structure and ground state.", "With spin–orbit coupling a gap in r²SCAN is usually too narrow, so it needn't be nearer the real one than the gap without."], "caution": "Some of these results are doubtful; see the notes after them.", "values": {"refractive_index_at_long_wavelengths": 1.88, "electronic_permittivity": 3.52, "refractive_index_at_589_nm": 1.91, "refractive_index_at_589_nm_by_polarisation": {"at 23° from c": 1.88, "at 24° from a": 1.92, "at 22° from b": 1.94}, "birefringence_at_long_wavelengths": 0.052, "birefringence_at_589_nm": 0.059, "abbe_number": 34, "onset_of_direct_absorption_at_1_per_μm_eV": 4.95, "onset_above_band_gap_eV": 0.16, "onset_of_direct_absorption_at_10_per_μm_eV": 5.38, "direct_absorption_at_589_nm_per_μm": 0, "efficiency_of_an_ideal_solar_cell_0.5_μm_thick_by_direct_absorption_percent": 0.0}, "structure": {"cell": {"a": 5.569, "b": 6.676, "c": 6.923, "alpha": 106.25, "beta": 108.14, "gamma": 101.09}, "sites": [["Ca", "2i", 0.1677, 0.1047, 0.3208], ["Bi", "2i", 0.3918, 0.7286, 0.9488], ["P", "2i", 0.2009, 0.6671, 0.3808], ["O", "2i", 0.0202, 0.2307, 0.6075], ["O", "2i", 0.0869, 0.4234, 0.2302], ["O", "2i", 0.2484, 0.9991, 0.9628], ["O", "2i", 0.3775, 0.8036, 0.2984], ["O", "2i", 0.39, 0.6886, 0.6078]], "relaxed_in": "r²SCAN", "starting_structure": "a guess, made by putting other elements into another crystal's structure, and relaxing or resizing it with learned potentials"}, "ground_state": {"method": "r²SCAN", "program": "dft", "energy_above_hull_meV_per_atom": 0, "magnetic_order": "none"}, "notes_on_the_results": {"notes": ["Every transition is moved up by 0.71 eV, which makes the least direct gap 4.95 eV, as in HSE06. The band gap in HSE06 is 4.79 eV, and without phonons nothing is absorbed between the two.", "The transition across r²SCAN's least direct gap, at a point near k = (0.48, 0.19, −0.47), is weak: its Kane energy 2|p|²/m is 0.78 eV, as a mean over polarisations. The first transition at that point whose mean Kane energy is 1 eV or more lies 0.98 eV higher.", "Some polarisation reaches 1 per μm at 4.95 eV, and at 5.43 eV all of them do, a spread of 0.49 eV. The first polarisation lies at 33° from a and the last at 26° from c, 88° apart.", "Up to 12 eV, the mean ε₂, smoothed, has a peak of 4.6 at 7.5 eV.", "Spin–orbit coupling, which is left out, narrows the least direct gap by 0.41 eV, and may move the onsets by as much.", "The remaining notes are on the crystal's structure and ground state.", "Without spin–orbit coupling, a wide gap in r²SCAN of an oxide of Bi is typically within about 10% of the measured edge of absorption."]}, "run_times": {"this_property": ["HSE06 single point with band energies (16 atoms, 36 k-points, bands at 8 k-points): 21 s on 16 vCPUs (AMD EPYC).", "r²SCAN single point with independent-particle optics, 2 runs (16 atoms, 80 k-points): 30 s (1 k-point for the optics, 38 empty bands) and 8.7 min (59 empty bands) on 4 vCPUs (AMD EPYC).", "Together these used 43 vCPU-minutes."]}}